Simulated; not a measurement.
{"formula": "KThCl5", "space_group": "C2/c", "property": "effective masses", "method": {"name": "r²SCAN+rVV10 without spin–orbit coupling or phonons, as the bare bands' conductivity masses, averaged over each edge's carriers at 300 K", "program": "The DFT code and BoltzTraP2 26.3.1"}, "notes": ["A carrier's mass is the harmonic mean over directions.", "The distance to the next band is the least at one k-point, among the states within 0.1 eV of the edge.", "Values are capped at 50 mₑ. A heavier mass is only rough, and the interpolation's noise can make it far too light.", "In reality an actinide's 5f bands are much changed by spin–orbit coupling and by correlation, which are left out, so the figures for any edge that is made of them are only a rough guide.", "Coordinates of k are in the reciprocal axes of the conventional cell.", "The remaining notes are on the crystal's structure and ground state.", "The gap of a halide in r²SCAN+rVV10 is typically 25 to 35% too narrow, by our tests.", "With spin–orbit coupling a gap in r²SCAN+rVV10 is usually too narrow, so it needn't be nearer the real one than the gap without."], "caution": "Some of these results are doubtful; see the notes after them.", "structure": {"cell": {"a": 11.619, "b": 7.928, "c": 10.946, "beta": 113.57}, "sites": [["K", "4e", 0, 0.4852, 0.25], ["Th", "4a", 0, 0, 0], ["Cl", "4e", 0, 0.0699, 0.25], ["Cl", "8f", 0.0976, 0.306, 1.0139], ["Cl", "8f", 0.2218, 0.1378, 0.6283]], "relaxed_in": "r²SCAN+rVV10", "starting_structure": "a calculated one from the Alexandria database"}, "values": {"electron_mass_mₑ": 16, "electron_masses_by_direction_mₑ": {"along c": 5.9, "along b": "over 50", "normal to the bc plane": "over 50"}, "electron_density_of_states_mass_mₑ": 18, "effective_density_of_conduction_states_at_300_K_per_cm3": 1.9e+21, "conduction_bottom_at": "Γ", "distance_to_the_next_conduction_band_eV": 0.0, "hole_mass_mₑ": 10, "hole_masses_by_direction_mₑ": {"along b": 5.5, "at 4° from a": 10, "at 4° from the normal to the ab plane": 49}, "hole_density_of_states_mass_mₑ": 14, "effective_density_of_valence_states_at_300_K_per_cm3": 1.3e+21, "valence_top_at": "zone-boundary point k = (0.5, 0.5, 0)", "distance_to_the_next_valence_band_eV": 0.0}, "ground_state": {"method": "r²SCAN+rVV10", "program": "dft", "energy_above_hull_meV_per_atom": 117, "magnetic_order": "none"}, "notes_on_the_results": {"notes": ["Electrons, whose edge lies at Γ: 5.87 mₑ along c, 91 along b and 110 normal to the bc plane, with a harmonic mean of 15.8. Their density-of-states mass, with all bands and valleys, is 17.8 mₑ. At the edge's own wavevector, the next band lies 0.04 eV higher. Among the states within 0.1 eV of the edge, that vertical distance falls to zero.", "HSE06 puts the conduction bottom at zone-boundary point k = (0.5, 0.5, 0), so the electrons' masses may differ from these.", "The remaining notes are on the crystal's structure and ground state.", "The crystal's relaxation moved far from the starting structure.", "The crystal lies 117 meV per atom above another structure of this formula, one from our own calculations in space group C2/c too but with its atoms arranged differently."], "on_the_method": {"known_error": "We have no test on bands as narrow as its electrons' and holes', whose masses depend strongly on the functional, and whose real carriers often hop as small polarons."}}, "run_times": {"this_property": ["r²SCAN+rVV10 single point with band energies, 5 runs (14 atoms, 30 k-points): from 9 s (bands at 39 k-points) to 33 s (bands at 320 k-points) on 16 vCPUs, summing to 1.8 min.", "r²SCAN+rVV10 single point with band energies (14 atoms, 30 k-points, bands at 1 k-point): 18 s on 4 vCPUs (Intel Xeon).", "BoltzTraP2, band interpolation and Boltzmann transport (14 atoms, 20 bands, 527 irreducible k-points): 7 s on 4 vCPUs (Intel Xeon).", "Together these used 30 vCPU-minutes."]}}